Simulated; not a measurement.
{"formula": "C8H8N6O12", "space_group": "P-1", "property": "relaxed structure and formation energy", "method": {"name": "r²SCAN+rVV10", "program": "dft", "known_error": "On molecular and organic crystals with hydrogen in our tests, none with a Hubbard U, it put 14 formation energies 0.1 eV per atom below their measured enthalpies, and made volumes 5% too small, on average. Its competing phases and elements may have used any of our builds. Put on one zero, their energies agreed within 0.13 meV per atom in nine of ten, but about one magnetic run in fifty ended in another state."}, "notes": ["The hull is built from a list of measured and predicted phases of these elements, in the same method. Most of those were relaxed by a learned potential and then loosely by DFT, which in a few left the potential's cell as it was.", "The formation energy leaves out zero-point energy, which matters with so much hydrogen.", "The cohesive energy is relative to free atoms, and not to free molecules.", "An organic compound can lie far above the hull and still keep, since its bonds change only over high barriers.", "The groups are judged by their atoms' distances, and leave out bonds to metals.", "A label such as C1 counts that element's sites, in the structure's order.", "The formation energy is relative to graphite, H₂ molecules, O₂ molecules and N₂ molecules.", "Our list of phases has no other structure of this formula, so none was compared.", "In a crystal of molecules, the gap in r²SCAN+rVV10 was typically 35 to 45% narrower than by G₀W₀ in our tests."], "values": {"formation_energy_eV_per_atom": -0.278, "energy_above_hull_meV_per_atom": 628, "cohesive_energy_eV_per_atom": 4.49, "band_gap_eV": 2.41, "gap_is_direct": false, "least_direct_gap_eV": 2.42, "density_g_per_cm3": 1.75, "volume_Å3_per_atom": 10.6, "magnetic_order": "none", "covalent_groups_of_non_metals_per_formula_unit": {"C8H8N6O12": 1}, "dimensions_of_bonding": 0, "is_polar": false, "nearest_neighbours_Å": {"C–H": 1.09, "C–O": 1.2, "O–N": 1.2, "C–N": 1.27, "N–N": 1.38, "C–C": 1.48}, "neighbours": {"C1": "1 C at 1.49 Å and 3 N (1 at 1.53, 1 at 1.54 and 1 at 1.57 Å)", "C2 and C4": "1 H at 1.09 Å, 1 O at 1.41 to 1.42 Å, 1 N at 1.46 to 1.47 Å and 1 C at 1.54 Å", "C3": "2 N at 1.27 and 1.39 Å and 1 C at 1.49 Å", "C5 and C7": "2 O (1 at 1.20 to 1.21 and 1 at 1.37 to 1.38 Å) and 1 C at 1.48 Å", "C6 and C8": "3 H at 1.09 Å and 1 C at 1.48 Å", "H1, H2, H3, H4, H5, H6, H7 and H8": "1 C at 1.09 Å", "O1, O2, O3, O5, O6, O8, O10 and O12": "1 N at 1.20 to 1.22 Å", "O4 and O9": "2 C at 1.37 to 1.42 Å (117° apart)", "O7 and O11": "1 C at 1.20 to 1.21 Å", "N1, N3 and N5": "2 O at 1.20 to 1.21 Å (128 to 129° apart) and 1 C at 1.53 to 1.57 Å", "N2": "2 C at 1.27 and 1.47 Å (107° apart)", "N4": "1 N at 1.38 Å and 2 C at 1.39 and 1.46 Å", "N6": "2 O at 1.21 and 1.22 Å (128° apart) and 1 N at 1.38 Å"}, "lowest_mixture_of_other_formulas": [{"formula": "C3H3O3N3", "space_group": "C2/c", "share_of_atoms": 0.549, "formation_energy_eV_per_atom": -0.711, "structure_is_from": "the Materials Project"}, {"formula": "CO2", "space_group": "Pa-3", "share_of_atoms": 0.235, "formation_energy_eV_per_atom": -1.384, "structure_is_from": "the Materials Project"}, {"formula": "NH4HCO3", "space_group": "Pccn", "share_of_atoms": 0.196, "formation_energy_eV_per_atom": -0.965, "structure_is_from": "the Materials Project"}, {"formula": "N2", "space_group": "P4_2/mnm", "share_of_atoms": 0.02, "formation_energy_eV_per_atom": -0.047, "structure_is_from": "the Materials Project"}], "energy_above_that_mixture_meV_per_atom": 628}, "structure": {"cell": {"a": 8.611, "b": 8.557, "c": 10.366, "alpha": 84.68, "beta": 88.95, "gamma": 71.36}, "sites": [["C", "2i", 0.0027, 0.1442, 0.2676], ["C", "2i", 0.0137, 0.7141, 0.2851], ["C", "2i", 0.0301, 0.0167, 0.735], ["C", "2i", 0.1625, 0.2076, 0.7686], ["C", "2i", 0.2394, 0.4942, 0.2206], ["C", "2i", 0.3424, 0.4336, 0.1078], ["C", "2i", 0.3819, 0.3068, 0.7017], ["C", "2i", 0.4987, 0.3015, 0.5939], ["H", "2i", 0.0209, 0.6275, 0.3703], ["H", "2i", 0.1838, 0.2555, 0.8581], ["H", "2i", 0.2778, 0.4812, 0.0163], ["H", "2i", 0.4487, 0.4769, 0.1109], ["H", "2i", 0.4304, 0.3721, 0.5082], ["H", "2i", 0.3868, 0.2988, 0.117], ["H", "2i", 0.4075, 0.647, 0.3802], ["H", "2i", 0.4465, 0.8252, 0.4312], ["O", "2i", 0.005, 0.3625, 0.1106], ["O", "2i", 0.0771, 0.1108, 0.0547], ["O", "2i", 0.0852, 0.608, 0.6356], ["O", "2i", 0.1142, 0.6363, 0.1846], ["O", "2i", 0.1649, 0.0941, 0.4556], ["O", "2i", 0.2441, 0.7616, 0.6226], ["O", "2i", 0.2597, 0.4332, 0.3312], ["O", "2i", 0.2686, 0.7827, 0.8893], ["O", "2i", 0.2792, 0.2192, 0.6748], ["O", "2i", 0.2902, 0.0863, 0.2712], ["O", "2i", 0.3702, 0.3777, 0.7983], ["O", "2i", 0.392, 0.966, 0.9103], ["N", "2i", 0.0277, 0.2161, 0.1298], ["N", "2i", 0.0725, 0.8498, 0.3151], ["N", "2i", 0.1225, 0.7282, 0.6567], ["N", "2i", 0.1687, 0.0352, 0.7897], ["N", "2i", 0.1719, 0.1053, 0.3392], ["N", "2i", 0.285, 0.9198, 0.8693]], "relaxed_in": "r²SCAN+rVV10", "before_relaxation": {"source": "a measured one from the Crystallography Open Database", "space_group": "P-1", "cell": {"a": 8.699, "b": 8.789, "c": 10.723, "alpha": 86.59, "beta": 89.54, "gamma": 72.16}, "sites": [["C", "2i", 0.0054, 0.1434, 0.2676], ["C", "2i", 0.0156, 0.7255, 0.2779], ["C", "2i", 0.0274, 0.0147, 0.7376], ["C", "2i", 0.1582, 0.2019, 0.7717], ["C", "2i", 0.2415, 0.5158, 0.2156], ["C", "2i", 0.3403, 0.4567, 0.1066], ["C", "2i", 0.3761, 0.294, 0.7015], ["C", "2i", 0.4819, 0.2935, 0.5932], ["H", "2i", 0.0207, 0.6526, 0.3516], ["H", "2i", 0.1768, 0.2476, 0.8492], ["H", "2i", 0.2758, 0.4258, 0.0465], ["H", "2i", 0.3793, 0.5397, 0.0695], ["H", "2i", 0.4175, 0.3457, 0.5216], ["H", "2i", 0.4302, 0.3657, 0.1324], ["H", "2i", 0.4427, 0.6506, 0.3885], ["H", "2i", 0.4602, 0.815, 0.424], ["O", "2i", 0.0048, 0.3544, 0.121], ["O", "2i", 0.0759, 0.1111, 0.0626], ["O", "2i", 0.0854, 0.615, 0.6384], ["O", "2i", 0.1125, 0.6464, 0.1801], ["O", "2i", 0.1608, 0.0996, 0.4484], ["O", "2i", 0.2287, 0.7747, 0.6192], ["O", "2i", 0.2615, 0.4651, 0.3212], ["O", "2i", 0.2671, 0.7923, 0.8783], ["O", "2i", 0.2681, 0.215, 0.6772], ["O", "2i", 0.2843, 0.0969, 0.2736], ["O", "2i", 0.3787, 0.3508, 0.7979], ["O", "2i", 0.389, 0.972, 0.8994], ["N", "2i", 0.0284, 0.2125, 0.1372], ["N", "2i", 0.0741, 0.8594, 0.3065], ["N", "2i", 0.1159, 0.7352, 0.6575], ["N", "2i", 0.1653, 0.0354, 0.7902], ["N", "2i", 0.168, 0.1111, 0.3367], ["N", "2i", 0.2825, 0.9251, 0.8613]]}}, "measured": ["Measured at an unlisted temperature: a = 8.699 Å, b = 8.789 Å, c = 10.723 Å, α = 86.59°, β = 89.54° and γ = 72.16° (Xu et al., Journal of Materials Chemistry A, 2016; COD 7236383). The relaxed volume is 7.5% smaller. In the measured cell, the relaxed fractional coordinates put every atom but H within 0.30 Å of its measured place, and every H within 0.82 Å. A measured place of H is often rough, above all where it was found with X-rays, which hardly see H and put it too near the atom that it is bonded to."], "notes_on_the_results": {"notes": ["DFT reaches this structure both by itself and after a learned potential has taken the relaxation's first steps. No distortion of lower symmetry was looked for, except any that an order of spins or orbitals brings, so the crystal may be unstable against one.", "Its volume ends 7% smaller than in the measured structure from which it began. The calculation leaves out thermal and zero-point expansion.", "The strongest bonds, judged by their lengths, form separate C₈H₈O₁₂N₆ groups, and the shortest contact between those is H–O at 2.29 Å. Between atoms other than H it is O–N at 2.86 Å.", "No moments survive from a start with parallel spins.", "The band gap is indirect, from the zone-boundary point k = (0.5, 0.5, 0.5) to the zone-boundary point k = (0.5, 0.5, 0). The least direct gap lies at the zone-boundary point k = (0.5, 0.5, 0.5). Here k is in the reciprocal axes of the conventional cell."]}, "run_times": {"relaxation_and_ground_state": ["The learned potential PET-MAD, first guess at the structure, which DFT may not use (68 atoms): 49 s on 4 vCPUs (Intel Xeon).", "r²SCAN+rVV10 single point, 2 runs (68 atoms, 18 k-points, spin-polarised): 47 to 53 s each on 16 vCPUs (Intel Xeon).", "r²SCAN+rVV10 relaxation, 3 runs (68 atoms): from 56 s (64 k-points, 2 steps) to 1.8 min (18 k-points, 16 steps) on 16 vCPUs (Intel Xeon), summing to 3.7 min.", "r²SCAN+rVV10 single point with band energies, 2 runs (68 atoms, 18 k-points): 63 s (bands at 68 k-points) and 2.0 min (bands at 30 k-points) on 16 vCPUs (Intel Xeon).", "Together these used 2.3 vCPU-hours."]}}